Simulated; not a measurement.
{"formula": "Hf3Au2In3", "space_group": "P-62m", "property": "electric field gradients and quadrupole couplings", "method": {"name": "r²SCAN", "program": "dft", "known_error": "These runs use's own PAW data, which differ from the ground state's."}, "notes": ["The gradients are for atoms at rest. Vzz is the tensor's principal value of largest size. A coupling is the size of eQVzz/h, for the isotope's tabulated quadrupole moment Q (Stone, IAEA, INDC(NDS)-0833, 2021).", "Spin–orbit coupling is left out, which can move the gradients at and beside Hf, Au and In. In our tests it moved some heavy elements' by next to nothing, and Bi's in Bi₂Se₃ by over half."], "caution": "Some of these results are doubtful; see the notes after them.", "structure": {"cell": {"a": 7.734, "c": 3.203}, "sites": [["Hf", "3f", 0.398, 0, 0], ["Au", "2d", "1/3", "2/3", 0.5], ["In", "3g", 0.7662, 0, 0.5]], "relaxed_in": "r²SCAN", "starting_structure": "a calculated one from the Alexandria database"}, "values": {"sites": {"Hf": {"Vzz_1e21_V_per_m2": 20.5, "asymmetry": 0.63, "isotope": "177Hf", "quadrupole_coupling_size_MHz": 1674, "highest_NQR_line_MHz": 344}, "Au": {"Vzz_1e21_V_per_m2": 1.79, "asymmetry": 0.0, "Vzz_axis": "along c", "isotope": "197Au", "quadrupole_coupling_size_MHz": 23.7, "highest_NQR_line_MHz": 11.9}, "In": {"Vzz_1e21_V_per_m2": -8.77, "asymmetry": 0.9, "isotope": "115In", "quadrupole_coupling_size_MHz": 164, "highest_NQR_line_MHz": 25.4}}}, "ground_state": {"method": "r²SCAN", "program": "dft", "energy_above_hull_meV_per_atom": 62, "magnetic_order": "none"}, "notes_on_the_results": {"notes": ["By Löwdin's projections in the DFT code, Au's d orbitals hold 9.48 electrons, and dxy + dx²−y² − (dxz + dyz)/2 − dz² is −0.06, with z along the axis of Vzz. These counts move charge from anions to cations, so they compare only between sites with like neighbours, and to about 0.03 electron. A positive imbalance makes Vzz more positive, but uneven p orbitals, which aren't counted, often outweigh it.", "The gradient at Au is less sure than the known error says. Those of linear gold(I) were 11 to 38% too small, and those of square-planar gold(III) up to 1.9 mm/s off, most of all where the measured one is near zero.", "At Hf and In, a coarser mesh of k-points may change the gradient by up to a quarter, or by 0.04 × 10²¹ V/m² where it is small.", "Where the asymmetry is near 1, Vzz's sign and axis say little."]}, "run_times": {"this_property": ["r²SCAN single point with electric field gradients (8 atoms, 3,025 k-points): 4.3 min on 4 vCPUs (Intel Xeon).", "r²SCAN single point with electric field gradients on a coarser k-mesh as a check (8 atoms, 1,620 k-points): 42 s on 4 vCPUs (Intel Xeon).", "r²SCAN single point (8 atoms, 784 k-points): 42 s on 4 vCPUs (AMD EPYC).", "Together these used 23 vCPU-minutes."]}}